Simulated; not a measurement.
{"formula": "NiSiSb", "space_group": "P2_1/c", "property": "Mössbauer parameters", "of": {"nucleus": "121Sb"}, "method": {"name": "r²SCAN", "program": "dft", "known_error": "In our tests its isomer shifts missed 16 measured ones by 0.5 mm/s on average, and its quadrupole couplings missed 83 measured ones of various elements, three of them Sb's, by 10% in the median."}, "notes": ["The parameters are for atoms at rest. Velocities are for the γ ray of 37.13 keV. The coupling is eQVzz, for the ground level's tabulated quadrupole moment Q of −543 mb (Stone, IAEA, INDC(NDS)-0833, 2021).", "The isomer shift is against InSb, from the density at the nucleus by a straight line that is fitted to the measured shifts of 16 sites. In our tests that line put InSb itself at +0.47 mm/s, and not at zero. How well it ranks similar crystals hasn't been tested.", "Spin–orbit coupling is left out, which can move the gradients at and beside Sb. In our tests it moved some heavy elements' by next to nothing, and Bi's in Bi₂Se₃ by over half."], "caution": "The crystal's structure or ground state is in some doubt; see the notes after the results.", "structure": {"cell": {"a": 6.242, "b": 6.098, "c": 6.215, "beta": 119.95}, "sites": [["Ni", "4e", 0.21, 0.0116, -0.0032], ["Si", "4e", 0.1475, 0.1485, 0.3078], ["Sb", "4e", 0.3412, 0.6228, 0.1884]], "relaxed_in": "r²SCAN", "starting_structure": "a guess, made by putting other elements into a known structure and scaling its cell"}, "values": {"sites": {"Sb": {"isomer_shift_mm_per_s": -0.42, "quadrupole_coupling_mm_per_s": -4.36, "Vzz_1e21_V_per_m2": 9.94, "asymmetry": 0.38, "Vzz_axis": "along a"}}}, "ground_state": {"method": "r²SCAN", "program": "dft", "energy_above_hull_meV_per_atom": 181, "magnetic_order": "none"}, "notes_on_the_results": {"notes": ["By Löwdin's projections, Sb's valence shell holds 1.68 s and 3.31 p electrons, of which the p orbital along the axis of Vzz holds 1.06 electrons, and the two across it 1.12 each on average. These counts move charge from anions to cations, so they compare only between sites with like neighbours, and to about 0.03 electron. In our tests an imbalance of under 0.2 electron followed the gradient poorly. In a few test crystals an s electron was worth about −19 mm/s of shift, and a p electron +1.", "The remaining notes are on the crystal's structure and ground state.", "Another structure of this formula, one built by analogy with a form of PtSiSb, in space group Pbca, lies 12 meV per atom below the crystal."]}, "run_times": {"this_property": ["r²SCAN single point with electric field gradients, 2 runs (12 atoms): 14 s (432 k-points) and 23 s (900 k-points) on 16 vCPUs (AMD EPYC).", "r²SCAN single point (12 atoms, 432 k-points): 19 s on 16 vCPUs (AMD EPYC).", "Together these used 15 vCPU-minutes."]}}